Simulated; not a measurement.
{"formula": "Cd4BeS5", "space_group": "I-4", "property": "surface energy and band edges", "of": {"face": "(1 3 2)", "terminations": ["S, with Cd4BeS3 at 0.24 Å beneath it as cut", "S, with Cd4BeS3 at 0.29 Å beneath it as cut"]}, "method": {"name": "r²SCAN on a slab, with HSE06 for the band edges that are marked so", "program": "dft", "known_error": "In our tests on ten faces, ionisation energies were on average 0.4 eV off in HSE06 and 0.8 in r²SCAN, and up to 1.1 and 1.7 too low (MgO), and seven faces' affinities 0.3 and 0.4 eV off on average, and up to 0.9 and 1.2; the surface energy is untested."}, "notes": ["The cut breaks 7.1 Cd–S (2.53 to 2.55 Å) and 1.8 Be–S (2.14 Å) bonds per nm², for the two new faces together.", "The slab's two sides differ, so its energy and stress are their means, and any pair of numbers is in the order of the terminations.", "The slab is bare and stoichiometric. A learned potential (PET-OMat) chose its cut and starting positions, from which r²SCAN relaxed it, with its middle held. A reconstruction may have been missed.", "The remaining notes are on the crystal's structure and ground state.", "The gap in r²SCAN is typically 20 to 30% too narrow, by our tests."], "values": {"mean_surface_energy_J_per_m2": 0.48, "ionisation_energy_eV": [6.37, 6.37], "electron_affinity_eV": [4.33, 4.33], "ionisation_energy_hse06_eV": [6.73, 6.73], "electron_affinity_hse06_eV": [4.13, 4.14], "mean_tensile_surface_stress_averaged_over_directions_N_per_m": 0.1, "outer_atoms_move_out_from_slab_middle_A": [{"S": 0.07}, {"S": 0.07}]}, "structure": {"cell": {"a": 8.922, "c": 5.691}, "sites": [["Cd", "8g", 0.1045, 0.2902, 0.4999], ["Be", "2a", 0, 0, 0], ["S", "2c", 0, 0.5, 0.25], ["S", "8g", 0.0837, 0.8217, 0.786]], "relaxed_in": "r²SCAN", "starting_structure": "a calculated one, made by putting other elements into a structure from the Materials Project or the Crystallography Open Database and relaxing it with the learned potential PET-OMat", "slab": {"atoms": 90, "thickness_A": 18.0, "surface_cell": {"a": 6.92, "b": 16.49, "gamma": 97.8}}}, "ground_state": {"method": "r²SCAN", "program": "dft", "energy_above_hull_meV_per_atom": 25, "magnetic_order": "none"}, "run_times": {"this_property": ["The learned potential PET-OMat, first guess at the structure, which DFT may not use (10 atoms): 9 s on 4 vCPUs (Intel Xeon).", "The learned potential PET-OMat, screening and relaxations of candidate slabs, 4 runs (at most 128 atoms): from 51 s (1 face) to 8.1 min (15 faces) on 16 vCPUs, summing to 12 min.", "r²SCAN relaxation in a fixed cell, 8 runs (cell with vacuum): from 26 s (30 atoms, 6 k-points, 6 steps) to 69 s (90 atoms, 3 k-points, 5 steps) on 16 vCPUs (AMD EPYC), summing to 6.1 min.", "r²SCAN single point, 16 runs: from 19 s (60 atoms, 2 k-points, cell with vacuum) to 3.1 min (50 atoms, 64 k-points, cell with vacuum) on 16 vCPUs (AMD EPYC), summing to 16 min.", "r²SCAN single point, 6 runs: from 15 s (10 atoms, 72 k-points) to 41 s (30 atoms, 6 k-points, cell with vacuum) on 4 vCPUs (AMD EPYC), summing to 2.7 min.", "r²SCAN single point with band energies, 4 runs (cell with vacuum): from 94 s (50 atoms, 12 k-points, bands at 22 k-points) to 4.4 min (90 atoms, 6 k-points, bands at 17 k-points) on 16 vCPUs (AMD EPYC), summing to 11 min.", "r²SCAN single point with band energies (10 atoms, 45 k-points, bands at 1 k-point): 11 s on 4 vCPUs (AMD EPYC).", "HSE06 single point (10 atoms, 45 k-points): 15 s on 16 vCPUs (AMD EPYC).", "HSE06 single point, 4 runs (cell with vacuum): from 9.2 min (30 atoms, 6 k-points) to 23 min (60 atoms, 3 k-points) on 16 vCPUs (AMD EPYC), summing to 58 min.", "Together these used 28 vCPU-hours.", "These runs were for 6 cuts of its faces together."]}}